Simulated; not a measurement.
{"formula": "Ca11Zn6Sb12", "space_group": "C2/m", "property": "relaxed structure and formation energy", "method": {"name": "r²SCAN+rVV10", "program": "dft"}, "notes": ["A learned potential took the relaxation's first steps, and DFT finished it. No distortion of lower symmetry was looked for, except any that an order of spins or orbitals brings, so the crystal may be unstable against one.", "The values with spin–orbit coupling rest on a further run, with no atom moved. All the others leave it out.", "The hull is built from a list of measured and predicted phases of these elements, in the same method. Most of those were relaxed by a learned potential and then loosely by DFT, which in a few left the potential's cell as it was.", "A label such as Ca1 counts that element's sites, in the structure's order.", "The formation energy is relative to fcc Ca, hcp Zn and rhombohedral Sb.", "Our list of phases has no other structure of this formula, so none was compared.", "Its band edges weren't searched for again with spin–orbit coupling, so its gap with that may be too wide. Its two gaps alone don't show whether spin–orbit coupling has inverted the bands.", "With spin–orbit coupling a gap in r²SCAN+rVV10 is usually too narrow, unless the bands are inverted, so it needn't be nearer the real one than the gap without."], "caution": "Some of these results are doubtful; see the notes after them.", "structure": {"cell": {"a": 31.09, "b": 4.494, "c": 11.941, "beta": 109.8}, "sites": [["Ca", "2a", 0, 0, 0], ["Ca", "4i", 0.019, 0, 0.6801], ["Ca", "4i", 0.1151, 0, 0.5063], ["Ca", "4i", 0.1261, 0, 0.0181], ["Ca", "4i", 0.2006, 0, 0.342], ["Ca", "4i", 0.2789, 0, 0.1344], ["Zn", "4i", 0.2171, 0, 0.672], ["Zn", "4i", 0.4009, 0, 0.2571], ["Zn", "4i", 0.4537, 0, 0.7547], ["Sb", "4i", 0.0886, 0, 0.233], ["Sb", "4i", 0.1478, 0, 0.7828], ["Sb", "4i", 0.2946, 0, 0.863], ["Sb", "4i", 0.308, 0, 0.465], ["Sb", "4i", 0.4535, 0, 0.118], ["Sb", "4i", 0.4549, 0, 0.4993]], "relaxed_in": "r²SCAN+rVV10", "before_relaxation": {"source": "a guess, made by putting other elements into another crystal's structure, and relaxing or resizing it with learned potentials", "space_group": "C2/m", "cell": {"a": 31.25, "b": 4.518, "c": 12.013, "beta": 110.02}, "sites": [["Ca", "2a", 0, 0, 0], ["Ca", "4i", 0.0186, 0, 0.6807], ["Ca", "4i", 0.1149, 0, 0.5074], ["Ca", "4i", 0.1264, 0, 0.0193], ["Ca", "4i", 0.2017, 0, 0.3434], ["Ca", "4i", 0.2788, 0, 0.1338], ["Zn", "4i", 0.216, 0, 0.6736], ["Zn", "4i", 0.4014, 0, 0.2544], ["Zn", "4i", 0.4535, 0, 0.7564], ["Sb", "4i", 0.089, 0, 0.2337], ["Sb", "4i", 0.1473, 0, 0.7839], ["Sb", "4i", 0.2941, 0, 0.8632], ["Sb", "4i", 0.3083, 0, 0.464], ["Sb", "4i", 0.4542, 0, 0.1171], ["Sb", "4i", 0.4547, 0, 0.499]]}}, "values": {"formation_energy_eV_per_atom": -0.92, "energy_above_hull_meV_per_atom": 0, "cohesive_energy_eV_per_atom": 3.26, "band_gap_eV": 0.32, "gap_is_direct": false, "least_direct_gap_eV": 0.38, "density_g_per_cm3": 4.85, "volume_Å3_per_atom": 27.06, "magnetic_order": "none", "formation_energy_with_spin_orbit_eV_per_atom": -0.919, "band_gap_with_spin_orbit_eV": 0.21, "least_direct_gap_with_spin_orbit_eV": 0.26, "dimensions_of_bonding": 3, "is_polar": false, "nearest_neighbours_Å": {"Zn–Sb": 2.63, "Sb–Sb": 2.8, "Ca–Sb": 3.08}, "neighbours": {"Ca1": "6 Sb (2 at 3.18 and 4 at 3.24 Å), 4 Zn at 3.58 Å and 2 Ca at 3.85 Å", "Ca2": "8 Sb at 3.19 to 3.82 Å and 4 Zn (2 at 3.25 and 2 at 3.34 Å)", "Ca3": "6 Sb (1 at 3.08, 3 at 3.11 and 2 at 3.21 Å) and 1 Zn at 3.12 Å", "Ca4": "6 Sb at 3.11 to 3.33 Å, 2 Ca at 3.78 and 3.85 Å and 2 Zn at 3.83 Å", "Ca5": "6 Sb at 3.16 to 3.36 Å, 2 Zn at 3.45 Å and 2 Ca at 3.78 and 3.80 Å [1 more Zn at 3.80 Å]", "Ca6": "6 Sb at 3.11 to 3.74 Å, 3 Zn (2 at 3.20 and 1 at 3.57 Å) and 2 Ca at 3.83 Å", "Zn1": "4 Sb (1 at 2.70, 2 at 2.73 and 1 at 2.89 Å) and 5 Ca (1 at 3.12, 2 at 3.20 and 2 at 3.45 Å)", "Zn2": "4 Sb (2 at 2.66, 1 at 2.70 and 1 at 2.81 Å) and 3 Ca (2 at 3.25 and 1 at 3.57 Å)", "Zn3": "4 Sb (2 at 2.63, 1 at 2.77 and 1 at 3.06 Å) and 4 Ca (2 at 3.34 and 2 at 3.58 Å)", "Sb1": "2 Zn at 2.63 Å (117° apart) and 4 Ca at 3.08 to 3.28 Å [1 more Ca at 3.82 Å]", "Sb2": "3 Zn (2 at 2.66 and 1 at 2.89 Å) and 5 Ca (4 at 3.11 and 1 at 3.77 Å)", "Sb3": "1 Zn at 2.70 Å and 7 Ca at 3.21 to 3.44 Å", "Sb4": "2 Zn at 2.73 Å (111° apart) and 6 Ca (5 at 3.16 to 3.29 and 1 at 3.74 Å)", "Sb5": "2 Zn at 2.70 and 2.77 Å (113° apart) and 6 Ca (2 at 3.19, 2 at 3.24 and 2 at 3.33 Å)", "Sb6": "1 Sb at 2.80 Å, 2 Zn at 2.81 and 3.06 Å and 6 Ca (2 at 3.11, 2 at 3.28 and 2 at 3.39 Å)"}, "lowest_mixture_of_other_formulas": [{"formula": "Ca9Zn4Sb9", "space_group": "Pbam", "share_of_atoms": 0.867, "formation_energy_eV_per_atom": -0.973, "structure_is_from": "the Materials Project"}, {"formula": "CaZn2Sb2", "space_group": "P-3m1", "share_of_atoms": 0.123, "formation_energy_eV_per_atom": -0.552, "structure_is_from": "the Materials Project"}, {"formula": "Sb", "share_of_atoms": 0.01}], "energy_above_that_mixture_meV_per_atom": -8}, "notes_on_the_results": {"notes": ["With a gap as narrow as this crystal's, r²SCAN+rVV10 can put the wrong valley lowest, as it does in Ge.", "The relaxed crystal is itself among the listed phases, one built by analogy with a form of Eu₁₁Zn₆Sb₁₂.", "No moments survive from a start with parallel spins.", "The band gap is indirect, from Γ to the zone-boundary point k = (1, 0, −0.5). At their nearest, the two edges' k-points lie 0.29 Å⁻¹ apart. The least direct gap lies at Γ. Here k is in the reciprocal axes of the conventional cell.", "In r²SCAN+rVV10, a gap as narrow as this crystal's is often half the real one, or less."], "on_the_method": {"known_error": "On compounds with a large volume per atom in our tests, it missed measured formation enthalpies by 0.06 eV per atom and volumes by 1.7% on average. Its competing phases and elements may have used any of our builds. Put on one zero, their energies agreed within 0.13 meV per atom in nine of ten, but about one magnetic run in fifty ended in another state."}}, "run_times": {"relaxation_and_ground_state": ["The learned potential PET-MAD, first guess at the structure, which DFT may not use (29 atoms): 5 s on 4 vCPUs (AMD EPYC).", "r²SCAN+rVV10 single point, 6 runs (29 atoms): from 10 s (24 k-points) to 54 s (80 k-points) on 16 vCPUs, summing to 2.8 min.", "r²SCAN+rVV10 relaxation (29 atoms, 40 k-points, 5 steps): 33 s on 16 vCPUs (Intel Xeon).", "r²SCAN+rVV10 single point with band energies, 3 runs (29 atoms, 40 k-points): from 26 s (bands at 10 k-points) to 94 s (bands at 65 k-points) on 16 vCPUs (Intel Xeon), summing to 2.6 min.", "r²SCAN+rVV10+SOC single point with band energies (29 atoms, 24 k-points, bands at 7 k-points): 72 s on 16 vCPUs (Intel Xeon).", "Together these used 1.9 vCPU-hours."]}}